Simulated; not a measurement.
{"formula": "TlHgRuCl6", "space_group": "C2", "property": "magnetic ground state among collinear orders", "method": {"name": "r²SCAN+rVV10", "program": "dft", "known_error": "On insulators without a U in our tests, it told rightly whether a magnet has a net moment or is an antiferromagnet in 124 of 135, missed measured ordered moments by 0.4 μB on average, and gave an order to 9 of 22 that really have none. Its competing phases and elements may have used any of our builds. Put on one zero, their energies agreed within 0.13 meV per atom in nine of ten, but about one magnetic run in fifty ended in another state."}, "notes": ["The moments are spins alone, and a site's is that within a sphere whose radius is about 0.4 of its atom's shortest bond. That holds only a third to three quarters of a 4d or 5d ion's spin.", "The values with spin–orbit coupling rest on a further run, with no atom moved and the spins started along c. All the others leave it out.", "Without a U, the gap in r²SCAN+rVV10 of a compound with moments on an open d shell can be several times too narrow.", "The magnetic orders were compared without spin–orbit coupling, which is strong on Ru, and can change which is lowest."], "caution": "Some of these results are doubtful; see the notes after them.", "structure": {"cell": {"a": 14.079, "b": 10.878, "c": 6.899, "beta": 115.16}, "sites": [["Tl", "2a", 0, 0, 0], ["Tl", "2b", 0, 0.3792, 0.5], ["Hg", "4c", 0.2279, 0.7501, 0.6661], ["Ru", "4c", 0.2498, 0.0995, 0.8001], ["Cl", "4c", 0.1365, 0.1233, 0.4343], ["Cl", "4c", 0.1374, 0.5903, 0.8275], ["Cl", "4c", 0.1401, 0.2239, 0.8981], ["Cl", "4c", 0.1451, 0.4596, 0.2825], ["Cl", "4c", 0.1473, 0.9303, 0.8061], ["Cl", "4c", 0.15, 0.7627, 0.2429]], "relaxed_in": "r²SCAN+rVV10", "starting_structure": "a calculated one from the Alexandria database"}, "values": {"magnetic_order": "ferromagnetic", "kind_of_order_is_decided_in_this_method": false, "net_moment_μB_per_formula_unit": 1.0, "magnetisation_T": 0.049, "site_moments_μB": {"Ru": 0.71}, "with_spin_orbit": {"sizes_of_spin_moments_μB": {"Ru": 0.71}, "net_spin_moment_μB_per_formula_unit": 0.99}, "without_it_on_the_same_k_points": {"sizes_of_spin_moments_μB": {"Ru": 0.71}, "net_spin_moment_μB_per_formula_unit": 1.0}, "list_of_orders_from_another_structure_or_filling": [{"order": "spins opposed in half of the Ru–Ru pairs at 6.50 Å and 2/3 at 6.66 Å", "energy_meV_per_magnetic_atom": -68}, {"order": "spins opposed in all of the Ru–Ru pairs at 6.50 Å and 1/3 at 6.66 Å", "energy_meV_per_magnetic_atom": -64}, {"order": "spins opposed in all of the Ru–Ru pairs at 6.50 Å and 2/3 at 6.66 Å", "energy_meV_per_magnetic_atom": -64}, {"order": "spins opposed in none of the Ru–Ru pairs at 6.50 Å and 2/3 at 6.66 Å", "energy_meV_per_magnetic_atom": -62}, {"order": "parallel spins", "energy_meV_per_magnetic_atom": 0}]}, "ground_state": {"method": "r²SCAN+rVV10", "program": "dft", "energy_above_hull_meV_per_atom": 47}, "notes_on_the_results": {"notes": ["By their coarse meshes of k-points, the list's energies can be several meV off.", "The crystal's relaxation began in space group P312 with 9 atoms in the primitive cell, and didn't keep that symmetry.", "The magnetic order is undecided, since an order that lay near or below parallel spins in rougher runs has no final run on this structure. The values are for the lowest that has one.", "This is the lowest state found from nine collinear starts. The list's distances and energies, per Ru, are from rougher runs with fewer k-points, on the structure to which parallel spins first relaxed. With the two compared states relaxed and with the full k-points, the best other state lies 1.9 meV per Ru higher. The list leaves out further states, from −37 up. In the list, the state at 0 is a metal.", "Parallel spins gain 155 meV per Ru on leaving the crystal's symmetry, under which the electrons share a degenerate level's orbitals equally. That comes from filling some of those orbitals rather than others, together with the distortion, and mostly from the filling if the atoms hardly move.", "Another order, which lay 64 meV per Ru below parallel spins in the rougher runs, has no final run on this state's structure. So their lead may be smaller.", "The list is from before parallel spins gained 155 meV per Ru, so its differences hold much of that gain, and aren't couplings of the spins."]}}